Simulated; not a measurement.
{"formula": "Cs2CuNbSe4", "space_group": "Fddd", "property": "relaxed structure and formation energy", "method": {"name": "r²SCAN+rVV10", "program": "dft", "known_error": "On compounds with a large volume per atom in our tests, it missed measured formation enthalpies by 0.06 eV per atom and volumes by 1.7% on average. Its competing phases and elements may have used any of our builds. Put on one zero, their energies agreed within 0.13 meV per atom in nine of ten, but about one magnetic run in fifty ended in another state."}, "notes": ["A learned potential took the relaxation's first steps, and DFT finished it. No distortion of lower symmetry was looked for, except any that an order of spins or orbitals brings, so the crystal may be unstable against one.", "The hull is built from a list of measured and predicted phases of these elements, in the same method. Most of those were relaxed by a learned potential and then loosely by DFT, which in a few left the potential's cell as it was.", "In our tests the cohesive energies of 22 transition metals missed by 0.4 eV per atom on average, and a compound carries its elements' errors in proportion.", "The formation energy is relative to bcc Cs, fcc Cu, bcc Nb and trigonal Se.", "Our list of phases has no other structure of this formula, so none was compared.", "r²SCAN+rVV10 puts Cu's and Ag's filled d levels too high, so such a compound's gap is typically 0.6 to 1.1 eV too narrow, and can close."], "structure": {"origin_choice": 2, "cell": {"a": 5.773, "b": 14.454, "c": 25.259}, "sites": [["Cs", "16g", 0.125, 0.125, 0.4461], ["Cu", "8a", 0.125, 0.125, 0.125], ["Nb", "8b", 0.125, 0.125, 0.625], ["Se", "32h", 0.1219, 0.2796, 0.9295]], "relaxed_in": "r²SCAN+rVV10", "before_relaxation": {"source": "a measured one from the Crystallography Open Database", "space_group": "Fddd", "origin_choice": 2, "cell": {"a": 5.804, "b": 14.486, "c": 25.418}, "sites": [["Cs", "16g", 0.125, 0.125, 0.4469], ["Cu", "8a", 0.125, 0.125, 0.125], ["Nb", "8b", 0.125, 0.125, 0.625], ["Se", "32h", 0.1181, 0.2796, 0.9292]]}}, "values": {"formation_energy_eV_per_atom": -1.159, "energy_above_hull_meV_per_atom": 0, "cohesive_energy_eV_per_atom": 4.07, "band_gap_eV": 1.87, "gap_is_direct": false, "least_direct_gap_eV": 2.24, "density_g_per_cm3": 4.65, "volume_Å3_per_atom": 32.93, "magnetic_order": "none", "dimensions_of_bonding": 3, "is_polar": false, "nearest_neighbours_Å": {"Nb–Se": 2.41, "Cu–Se": 2.44, "Cs–Se": 3.66}, "neighbours": {"Cs": "8 Se at 3.66 to 3.88 Å", "Cu": "4 Se at 2.44 Å and 2 Nb at 2.89 Å [CuSe₄ tetrahedron]", "Nb": "4 Se at 2.41 Å and 2 Cu at 2.89 Å [NbSe₄ tetrahedron]", "Se": "1 Nb at 2.41 Å, 1 Cu at 2.44 Å (Nb–Se–Cu 73°) and 4 Cs at 3.66 to 3.88 Å"}, "lowest_mixture_of_other_formulas": [{"formula": "Cs3NbSe4", "space_group": "Pnma", "share_of_atoms": 0.5, "formation_energy_eV_per_atom": -1.396}, {"formula": "CsCu2NbSe4", "space_group": "Ama2", "share_of_atoms": 0.5, "formation_energy_eV_per_atom": -0.891, "structure_is_from": "our own calculations"}], "energy_above_that_mixture_meV_per_atom": -16}, "measured": ["Measured at 293 K: a = 5.804 Å, b = 14.486 Å and c = 25.418 Å (Rumpf et al., European Journal of Solid State and Inorganic Chemistry 34, 1187, 1997; COD 4030903). The relaxed volume is 1.4% smaller. In the measured cell, the relaxed fractional coordinates put every atom within 0.03 Å of its measured place.", "Measured: volume 33.39 Å³/atom (293 K, diffraction)."], "notes_on_the_results": {"notes": ["Through its 4 Se, Cu shares edges with 2 Nb. Through its 4 Se, Nb shares edges with 2 Cu. That count leaves out Cs.", "The relaxed crystal is itself among the listed phases, one from the Materials Project, and the Materials Project or the COD lists a sample in its space group.", "No moments survive from a start with parallel spins.", "The band gap is indirect, from a point near k = (0.57, 0.08, 0.08) to Γ. The least direct gap lies at a point near k = (0.47, 0, 0). Here k is in the reciprocal axes of the conventional cell."]}, "run_times": {"relaxation_and_ground_state": ["r²SCAN+rVV10 single point (16 atoms, 20 k-points, spin-polarised): 25 s on 4 vCPUs (AMD EPYC).", "r²SCAN+rVV10 single point (16 atoms, 80 k-points): 18 s on 16 vCPUs (Intel Xeon).", "r²SCAN+rVV10 relaxation (16 atoms, 20 k-points, 6 steps): 33 s on 16 vCPUs (Intel Xeon).", "r²SCAN+rVV10 single point with band energies, 3 runs (16 atoms, 20 k-points): from 8 s (bands at 30 k-points) to 16 s (bands at 45 k-points) on 16 vCPUs (AMD EPYC), summing to 35 s.", "Together these used 25 vCPU-minutes."]}}